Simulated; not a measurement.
{"step": "NiCp(NO)* → Ni(NO)* + (Cp)*", "abbreviations": {"Cp": "cyclopentadienyl, C5H5"}, "face": "NiAl(110)", "about": "Part of a network of reactions for the thermal atomic layer deposition of NiAl on itself. The slab was cut from the crystal at rev-vdW-DF2's lattice (a = 2.881 Å), and is 6.2 Å thick, with its lowest 50% of atoms held and Al and Ni outermost. In rev-vdW-DF2 it had the lowest surface energy of 8 endings of 5 low-index faces that aren't polar, each in its smallest cell, at chemical potentials midway between those of the film's equilibria with its two neighbouring solids. In rev-vdW-DF2's tests of this slab with Cl, CO and an adatom, a finer k-mesh than the energies' moved an energy of adsorption by up to 0.02 eV (1.2%), a wider cell (where the site was the same) by 0.01 eV (1.1%), and more held layers by 0.04 eV (2.9%), where the percentages are of those energies' mean size.", "method": "Plane-wave PAW DFT in our DFT code. rev-vdW-DF2 made the structures and vibrations, from starts that learned potentials proposed, and r²SCAN+rVV10, optB88-vdW and RPBE are single points on those structures. optB88-vdW is close kin to rev-vdW-DF2, so their agreement shows little, and RPBE has no dispersion, so it binds large fragments too weakly. A star marks what is adsorbed. Each fragment is alone in its cell on a clean face, where a film that grows is crowded and rough. Energies are electronic, with no zero-point energy unless they say so. The slab is Al32Ni32, with its lowest 32 atoms held, in a cell of 0.94 nm² by 22.5 Å, with a dipole correction. Its k-mesh is 2×2 shifted for structures and 3×3 for energies, which are extrapolated from a Gaussian smearing of 0.2 eV. Each energy had a search for lower electronic states. rev-vdW-DF2's also tested for a magnet, and the other methods have spin only where it found one. Wavenumbers are with the slab held still, so by the reduced mass the stretch of a bond to one of its atoms is too low, by up to about half where that atom is much the lighter. Reactants and products are each at their lowest found, and apart, from runs that aren't among those timed here. For a metal complex that any cycle doses, a whole silane, H2, O2, O3 and N2O, that is only among the forms in which it lands from the gas. Free molecules and solids were relaxed in rev-vdW-DF2 too, in cells and meshes of their own, and each method has one cutoff for them and the slab. Atoms count as bonded within 1.22 times the sum of their covalent radii plus 0.1 Å, and hollows of different stacking aren't told apart.", "search": "The learned potential PET-MAD began 32 scans, and refined the lowest, which it also tried at 24 other places. Another learned potential climbed from 32 copies of the lowest tops. DFT tried 2 of the lowest paths, and a lower one may exist. Moves between sites and conformers are taken to be faster than the step. One calculator jumped between all these structures, which is the likely cause of any warning on its trajectory's energy.", "known_errors": ["Against 15 barriers of small molecules on Ru, Rh, Ir and NiAl, derived from measurements (three are those of functionals that match molecular beams, one of them RPBE), the mean absolute error was 0.41 eV (46% of the mean size) in rev-vdW-DF2, 0.50 (55%) in r²SCAN+rVV10, 0.35 (39%) in optB88-vdW and 0.16 (18%) in RPBE. On average rev-vdW-DF2 put the 7 from the gas 0.56 eV (77%) too low, the 5 splittings on the surface 0.29 eV (31%) too low and the 3 recombinations 0.28 eV (22%) too high. In rev-vdW-DF2, 29 differences between them of over 0.2 eV (0.87 on average) were 58% off, and 86% had the right sign. So rev-vdW-DF2 missed our pass mark (0.2 eV and 25%, with differences under 50% off and 85% right in sign). RPBE met it. Trends between faces are barely tested. No measured case had a halogen, a precursor or a large ligand, or was on Mo or a silicide.", "In all 26 whole reactions that were checked against tabulated enthalpies (of metal halides, carbonyls and RuO₄), all four methods put the way from the gaseous precursor to the film too far uphill, by a mean 1.6 to 1.9 eV a molecule (47% to 57% of the mean size). Their spread doesn't show this error, and how it's shared among the steps is unknown.", "A random 162 steps were searched again on PET-MAD alone, about three times as hard and from another seed. In rev-vdW-DF2 its top was over 0.1 eV lower (about 14% of a typical barrier) in 24, and that much higher in 11. Only 10 of the lower ones were converged saddles that lead to the products, and those were at most 0.5 eV lower.", "As a test of the program alone, VASP made r²SCAN+rVV10 single points on the same structures for 1099 steps of smaller fragments without spin. Its barriers differed from our DFT code's by a mean 0.004 eV (0.6% of their mean size), and by at most 0.03."], "outcome": "The top is a saddle that was converged on DFT's forces, with a negative curvature along its mode. DFT relaxations from its two sides gave the structures before and after it. Those could stop at 0.05 eV/Å, so either may be a shelf and no true minimum.", "top_above_the_reactants_eV": {"rev-vdW-DF2": 1.62, "r²SCAN+rVV10": 1.82, "optB88-vdW": 1.64, "RPBE": 1.98, "range": "0.36 eV, 20% of their mean size (0.20 eV without RPBE)"}, "top_above_the_free_molecule_eV": {"rev-vdW-DF2": -0.48, "r²SCAN+rVV10": -0.69, "optB88-vdW": -0.59, "RPBE": 1.4, "range": "2.09 eV, 265% of their mean size (0.21 eV without RPBE)", "signs": "differ, but only by RPBE's"}, "reaction_energy_eV": {"rev-vdW-DF2": 1.17, "r²SCAN+rVV10": 1.33, "optB88-vdW": 1.36, "RPBE": 1.01, "range": "0.35 eV, 29% of their mean size (0.19 eV without RPBE)", "signs": "agree"}, "rates": {"about": "By transition-state theory, at kT/h over the highest in free energy of the top and the two sides, with no tunnelling, diffusion or count of equivalent paths. Where two fragments meet, a constant is per site, and is to be multiplied by both coverages. The adsorbate's atoms vibrate harmonically on a rigid slab, with imaginary modes and those under 50 cm⁻¹ raised to that, which understates the entropy of what is loosely bound.", "°C": [200, 300, 400], "forward": {"rev-vdW-DF2_zero_point_change_to_the_top_eV": -0.1, "rev-vdW-DF2_prefactor_over_the_top_at_300_°C_per_s": "3.4e+12", "log10_rate_constant_per_s": {"rev-vdW-DF2": [-3.7, -0.8, 1.2], "r²SCAN+rVV10": [-5.8, -2.6, -0.3], "optB88-vdW": [-3.9, -1.0, 1.1], "RPBE": [-7.5, -4.0, -1.5], "range": [3.8, 3.2, 2.7], "range_without_RPBE": [2.1, 1.8, 1.5]}}, "backward": {"rev-vdW-DF2_zero_point_change_to_the_top_eV": -0.03, "rev-vdW-DF2_prefactor_over_the_top_at_300_°C_per_s": "2.8e+11", "log10_rate_constant_per_s": {"rev-vdW-DF2": [7.0, 7.7, 8.3], "r²SCAN+rVV10": [6.6, 7.4, 8.0], "optB88-vdW": [8.8, 9.2, 9.5], "RPBE": [1.5, 3.2, 4.5], "range": [7.3, 6.0, 5.0], "range_without_RPBE": [2.2, 1.8, 1.5]}}, "from_the_gas": {"about": "Of an ideal gas that is trapped at every collision, and then either leaves or takes this step, on 15 sites a nm².", "collisions_per_site_and_s_at_10_Pa": [6500.0, 5900.0, 5500.0], "log10_chance_per_collision": {"rev-vdW-DF2": [-0.1, -0.5, -0.9], "r²SCAN+rVV10": [0.0, 0.0, -0.1], "optB88-vdW": [0.0, -0.1, -0.3], "RPBE": [-19.5, -16.9, -15.0], "range": [19.5, 16.9, 14.9], "range_without_RPBE": [0.1, 0.5, 0.8]}}}, "in_rev-vdW-DF2": {"apart": {"NiCp(NO)*": "Ni to 1 Al and 2 Ni; N to 2 Al and 1 Ni; O to 1 Al", "Ni(NO)*": "Ni to 2 Al and 2 Ni", "(Cp)*": "C to 1 Ni (×2); C to 1 Al; C to 1 Al and 1 Ni (×2)"}, "along_the_path": {"before": {"eV_against_the_top_on_the_structures_mesh": -1.58, "parting_Ni1–C6_Å": 2.1, "bonded": "Ni to 1 Al and 2 Ni; N to 2 Al and 1 Ni; O to 1 Al"}, "top": {"eV_against_the_top_on_the_structures_mesh": 0.0, "parting_Ni1–C6_Å": 2.85, "bonded": "Ni to 2 Al and 2 Ni; C to 1 Ni (×2); C to 1 Al; N to 2 Al and 1 Ni; O to 1 Al"}, "after": {"eV_against_the_top_on_the_structures_mesh": -0.32, "parting_Ni1–C6_Å": 3.88, "bonded": "Ni to 2 Al and 2 Ni; C to 1 Ni (×3); C to 1 Al; C to 1 Al and 1 Ni; N to 2 Al and 1 Ni; O to 1 Al"}}, "at_the_top": {"bonds_to_the_slab_Å": {"Ni1–Ni(s)": [2.34, 2.44], "Ni1–Al(s)": [2.4, 2.85], "C2–Ni(s)": [2.32], "C4–Al(s)": [2.39], "C10–Ni(s)": [2.23], "N12–Ni(s)": [1.91], "N12–Al(s)": [1.92, 2.36], "O13–Al(s)": [1.85]}, "own_bonds_Å": {"C2–C4": 1.44, "C4–C6": 1.41, "C6–C8": 1.42, "C2–C10": 1.46, "C8–C10": 1.43, "Ni1–N12": 1.82, "N12–O13": 1.41}, "bader_charge_e": -2.33, "bader_charges_e": {"Ni1": -0.1, "C2": -0.22, "C4": -0.24, "C6": -0.07, "C8": -0.09, "C10": -0.15, "N12": -0.87, "O13": -0.84}, "work_function_eV": {"clean": 4.89, "with_it": 4.41}, "d_band_centre_of_the_bonded_atoms_when_clean_eV": -1.53, "largest_move_of_a_slab_atom_Å": 0.25, "wavenumbers_cm-1": "75i 75 103 115 136 146 171 184 190 216 344 390 419 550 562 571 643 726 762 772 800 832 840 852 957 973 1031 1044 1070 1216 1289 1318 1374 1391 2992 3035 3046 3120 3133", "structure_Å": "Ni1 0.00 0.00 1.59; C2 -4.69 -1.09 2.00; H3 -5.59 -1.69 2.19; C4 -3.37 -1.52 2.39; H5 -3.07 -2.54 2.60; C6 -2.61 -0.36 2.68; H7 -1.59 -0.37 3.10; C8 -3.39 0.79 2.42; H9 -3.10 1.82 2.63; C10 -4.70 0.37 2.03; H11 -5.60 0.94 2.27; N12 0.43 -1.74 1.23; O13 0.11 -2.96 1.86; Al(s) 1.91 -1.45 0.04; Al(s) -1.51 0.99 0.00; Ni(s) -0.75 -1.43 -0.24; Ni(s) 1.08 1.04 -0.21; Ni(s) -5.60 -1.43 -0.10; Al(s) -3.15 -1.54 0.01; Ni(s) -4.07 0.92 -0.04; Al(s) 0.13 -3.86 0.24"}}, "run_times": ["a search for a fragment's poses with the learned potential PET-MAD (77 atoms): 997 s on 16 vCPUs (AMD EPYC).", "a search for a step's saddles with the learned potential PET-MAD (77 atoms): 2,819 s on 16 vCPUs (AMD EPYC).", "rev-vdW-DF2 search for a saddle and its ends in our DFT code, with the learned potential PET-MAD choosing the steps, 2 runs (77 atoms): 438 to 876 s each on 16 vCPUs (AMD EPYC).", "rev-vdW-DF2 relaxation of a slab in our DFT code (64 atoms): 23 s on 16 vCPUs (AMD EPYC).", "rev-vdW-DF2 single point on a slab in our DFT code, with a search for lower electronic states, 3 runs (64 to 77 atoms): 11 to 381 s each on 16 vCPUs (AMD EPYC).", "r²SCAN+rVV10 single point on a slab in our DFT code, with a search for lower electronic states, 2 runs (64 to 77 atoms): 71 to 124 s each on 16 vCPUs (AMD EPYC).", "optB88-vdW single point on a slab in our DFT code, with a search for lower electronic states, 2 runs (64 to 77 atoms): 18 to 49 s each on 16 vCPUs (AMD EPYC).", "RPBE single point on a slab in our DFT code, with a search for lower electronic states, 2 runs (64 to 77 atoms): 17 to 42 s each on 16 vCPUs (AMD EPYC).", "searches for saddles and their ends with a learned potential, and not DFT (77 atoms): 26 s on one shared H100.", "rev-vdW-DF2 force constants of an adsorbate by finite differences in our DFT code, 3 runs (77 atoms): 325 to 507 s each on 16 vCPUs (AMD EPYC)."]}